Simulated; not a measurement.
{"material": "Al(001) on ZrSi(210) (FeB structure)", "family": "metal films on silicides and a germanide", "design": {"metal": "Al(001)", "substrate": "ZrSi(210)"}, "interface": "Al(001) on ZrSi(210) (FeB structure)", "metal_structure": "fcc", "model": "A clean film on a clean face, at 0 K. It is strained to a common cell with at least six of its atoms to a layer, and never to a smaller one or a multiple of that, even where the two lattices match, so it usually meets the face at many different sites. The work of adhesion is the work to part them, or twice the metal's surface energy if that is less. The contact angle follows from it by the Young–Dupré equation.", "method": "r²SCAN+rVV10 with PAW at 450 eV, in the DFT code. The learned potential PET-MAD searched for the face's reconstruction and the film's placing, and DFT relaxed the lowest that it found, with the ceramic's lower half held and the film's outer layers rigid. There is no dipole correction. Each material's crystal and surface energy, and an insulator's band edges, were calculated once beforehand, and aren't among this design's timed runs.", "check_against_measurements": {"summary": "No measurement of wetting was found for these crystals, so the values are unchecked. On insulating oxides and halides, the same method's changes were 0.73 J/m² off, against 0.84 for predicting none.", "properties": {}}, "known_limit": "The work to part is the strained film's, while the metal's surface energy is the unstrained one. The contact angle, the cap on the work of adhesion and any interface energy therefore mix the two, and may be biased where the strain changes the film's area by over 5%, as it does in this cell. The size of that bias wasn't calculated.", "work_of_adhesion_J_per_m2": 2.3, "work_to_part_J_per_m2": 2.3, "work_to_part_before_sides_relax_J_per_m2": 2.5, "work_to_part_by_PET_MAD_J_per_m2": 2.06, "given_back_as_sides_relax_J_per_m2": {"film": 0.08, "ceramic": 0.12}, "contact_angle_degrees": 23, "metal_surface_energy_J_per_m2": 1.2, "ceramic_surface_energy_mean_of_both_faces_J_per_m2": 1.79, "first_layer_above_highest_ceramic_atom_angstrom": 1.9, "first_layer_to_nearest_ceramic_atom": {"Al–Si": {"least_angstrom": 2.4, "mean_angstrom": 2.75, "film_atoms": 13, "film_atoms_near_the_least": 8, "near_means_within_angstrom": 0.35}, "Al–Zr": {"least_angstrom": 2.79, "mean_angstrom": 2.98, "film_atoms": 13, "film_atoms_near_the_least": 11, "near_means_within_angstrom": 0.35}}, "in_the_top_angstrom_of_a_cell_of_the_bare_face": "4 Si and 4 Zr", "area_angstrom2": 109.4, "film_principal_strains": [0.0434, 0.0133], "angle_as_laid_between_film_shortest_in_plane_bond_and_face_shortest_repeat_degrees": 32.9, "k_mesh": [3, 3, 1], "crystals": ["ZrSi is indexed in Pnma, with a = 6.993 Å, b = 3.785 Å, c = 5.306 Å, as DFT relaxed it. It started from the Materials Project's entry mp-893, which PET-MAD relaxed first."], "structure_relaxed_by_PET_MAD": {"cell_angstrom": [[-10.306, 0.0, 0.0], [0.0, -10.612, 0.0], [0.0, 0.0, 27.643]], "elements": ["Si", "Si", "Si", "Si", "Zr", "Zr", "Zr", "Zr", "Zr", "Zr", "Zr", "Zr", "Si", "Si", "Si", "Si", "Si", "Si", "Si", "Si", "Zr", "Zr", "Zr", "Zr", "Zr", "Zr", "Zr", "Zr", "Si", "Si", "Si", "Si", "Si", "Si", "Si", "Si", "Zr", "Zr", "Zr", "Zr", "Zr", "Zr", "Zr", "Zr", "Si", "Si", "Si", "Si", "Si", "Si", "Si", "Si", "Zr", "Zr", "Zr", "Zr", "Zr", "Zr", "Zr", "Zr", "Si", "Si", "Si", "Si", "Al", "Al", "Al", "Al", "Al", "Al", "Al", "Al", "Al", "Al", "Al", "Al", "Al", "Al", "Al", "Al", "Al", "Al", "Al", "Al", "Al", "Al", "Al", "Al", "Al", "Al", "Al", "Al", "Al", "Al", "Al", "Al", "Al", "Al", "Al", "Al", "Al", "Al", "Al", "Al", "Al", "Al", "Al", "Al", "Al", "Al", "Al", "Al", "Al", "Al", "Al", "Al"], "positions_angstrom": [[-3.272, -3.408, 5.5], [-3.272, -8.714, 5.5], [-8.425, -4.552, 5.5], [-8.425, -9.858, 5.5], [-0.593, -3.302, 5.85], [-0.593, -8.608, 5.85], [-5.746, -4.658, 5.85], [-5.746, -9.964, 5.85], [-2.663, -0.666, 6.326], [-2.663, -5.972, 6.326], [-7.816, -1.987, 6.326], [-7.816, -7.293, 6.326], [-5.083, -1.957, 6.205], [-5.083, -7.263, 6.205], [-10.236, -0.697, 6.206], [-10.236, -6.003, 6.206], [-6.059, -3.343, 8.141], [-6.059, -8.65, 8.141], [-0.906, -4.616, 8.142], [-0.906, -9.922, 8.142], [-3.336, -3.307, 8.307], [-3.336, -8.613, 8.307], [-8.488, -4.652, 8.307], [-8.488, -9.958, 8.307], [-5.422, -0.662, 8.825], [-5.422, -5.969, 8.825], [-0.268, -1.991, 8.825], [-0.268, -7.297, 8.825], [-7.848, -1.926, 8.988], [-7.848, -7.232, 8.988], [-2.694, -0.727, 8.988], [-2.694, -6.033, 8.988], [-8.787, -3.384, 10.701], [-8.767, -8.694, 10.734], [-3.628, -4.58, 10.754], [-3.629, -9.89, 10.695], [-6.058, -3.308, 10.88], [-6.053, -8.613, 10.894], [-0.909, -4.643, 10.89], [-0.893, -9.976, 10.846], [-8.116, -0.66, 11.424], [-8.103, -5.972, 11.456], [-2.96, -1.997, 11.416], [-2.952, -7.302, 11.375], [-0.242, -1.956, 11.57], [-0.216, -7.248, 11.516], [-5.395, -0.688, 11.553], [-5.381, -6.012, 11.574], [-6.363, -4.624, 13.347], [-6.332, -9.923, 13.4], [-1.186, -3.342, 13.435], [-1.183, -8.664, 13.193], [-8.796, -3.313, 13.417], [-8.783, -8.622, 13.528], [-3.633, -4.665, 13.604], [-3.61, -9.971, 13.42], [-0.541, -0.569, 13.915], [-0.568, -5.976, 13.856], [-5.701, -2.046, 13.879], [-5.652, -7.316, 13.96], [-2.979, -1.926, 14.174], [-2.932, -7.327, 14.062], [-8.11, -0.769, 14.226], [-8.157, -5.979, 14.295], [-10.314, -2.279, 16.058], [-4.194, -2.898, 16.239], [-1.815, -4.538, 16.131], [-7.979, -3.676, 16.179], [-5.754, -5.242, 16.031], [-3.542, -6.813, 16.348], [-1.005, -8.472, 15.779], [-9.757, -6.165, 16.408], [-7.406, -7.825, 16.189], [-4.948, -9.391, 16.058], [-2.577, -0.293, 16.145], [-9.053, -10.102, 16.219], [-6.567, -1.154, 16.408], [-0.654, 0.034, 18.137], [-4.5, -0.776, 18.187], [-2.157, -2.439, 18.059], [-8.581, -1.596, 18.181], [-6.165, -3.262, 18.211], [-3.821, -4.835, 18.188], [-1.48, -6.511, 18.2], [-10.112, -4.045, 18.176], [-7.721, -5.698, 18.136], [-5.435, -7.326, 18.188], [-2.976, -8.921, 18.091], [-9.391, -8.174, 18.197], [-6.944, -9.753, 18.166], [-10.538, -2.01, 20.149], [-4.196, -2.826, 20.149], [-1.818, -4.459, 20.149], [-8.16, -3.643, 20.149], [-5.782, -5.276, 20.149], [-3.403, -6.908, 20.149], [-1.025, -8.541, 20.149], [-9.746, -6.092, 20.149], [-7.367, -7.724, 20.149], [-4.989, -9.357, 20.149], [-2.611, -0.377, 20.149], [-8.953, -10.174, 20.149], [-6.574, -1.194, 20.149], [-0.629, 0.031, 22.143], [-4.593, -0.786, 22.143], [-2.214, -2.418, 22.143], [-8.556, -1.602, 22.143], [-6.178, -3.234, 22.143], [-3.8, -4.867, 22.143], [-1.421, -6.5, 22.143], [-10.142, -4.051, 22.143], [-7.764, -5.684, 22.143], [-5.385, -7.316, 22.143], [-3.007, -8.949, 22.143], [-9.349, -8.133, 22.143], [-6.971, -9.765, 22.143]]}, "structure_relaxed_by_DFT": {"cell_angstrom": [[-10.306, 0.0, 0.0], [0.0, -10.612, 0.0], [0.0, 0.0, 27.643]], "elements": ["Si", "Si", "Si", "Si", "Zr", "Zr", "Zr", "Zr", "Zr", "Zr", "Zr", "Zr", "Si", "Si", "Si", "Si", "Si", "Si", "Si", "Si", "Zr", "Zr", "Zr", "Zr", "Zr", "Zr", "Zr", "Zr", "Si", "Si", "Si", "Si", "Si", "Si", "Si", "Si", "Zr", "Zr", "Zr", "Zr", "Zr", "Zr", "Zr", "Zr", "Si", "Si", "Si", "Si", "Si", "Si", "Si", "Si", "Zr", "Zr", "Zr", "Zr", "Zr", "Zr", "Zr", "Zr", "Si", "Si", "Si", "Si", "Al", "Al", "Al", "Al", "Al", "Al", "Al", "Al", "Al", "Al", "Al", "Al", "Al", "Al", "Al", "Al", "Al", "Al", "Al", "Al", "Al", "Al", "Al", "Al", "Al", "Al", "Al", "Al", "Al", "Al", "Al", "Al", "Al", "Al", "Al", "Al", "Al", "Al", "Al", "Al", "Al", "Al", "Al", "Al", "Al", "Al", "Al", "Al", "Al", "Al", "Al", "Al"], "positions_angstrom": [[-3.272, -3.408, 5.5], [-3.272, -8.714, 5.5], [-8.425, -4.552, 5.5], [-8.425, -9.858, 5.5], [-0.593, -3.302, 5.85], [-0.593, -8.608, 5.85], [-5.746, -4.658, 5.85], [-5.746, -9.964, 5.85], [-2.663, -0.666, 6.326], [-2.663, -5.972, 6.326], [-7.816, -1.987, 6.326], [-7.816, -7.293, 6.326], [-5.083, -1.957, 6.205], [-5.083, -7.263, 6.205], [-10.236, -0.697, 6.206], [-10.236, -6.003, 6.206], [-6.059, -3.343, 8.141], [-6.059, -8.65, 8.141], [-0.906, -4.616, 8.142], [-0.906, -9.922, 8.142], [-3.336, -3.307, 8.307], [-3.336, -8.613, 8.307], [-8.488, -4.652, 8.307], [-8.488, -9.958, 8.307], [-5.422, -0.662, 8.825], [-5.422, -5.969, 8.825], [-0.268, -1.991, 8.825], [-0.268, -7.297, 8.825], [-7.848, -1.926, 8.988], [-7.848, -7.232, 8.988], [-2.694, -0.727, 8.988], [-2.694, -6.033, 8.988], [-8.826, -3.388, 10.707], [-8.804, -8.698, 10.726], [-3.666, -4.581, 10.748], [-3.668, -9.894, 10.695], [-6.1, -3.323, 10.898], [-6.098, -8.623, 10.895], [-0.956, -4.64, 10.9], [-0.933, -9.969, 10.865], [-8.179, -0.673, 11.405], [-8.165, -5.976, 11.425], [-3.027, -1.994, 11.39], [-3.014, -7.308, 11.355], [-0.31, -1.959, 11.552], [-0.278, -7.249, 11.506], [-5.461, -0.696, 11.539], [-5.444, -6.023, 11.562], [-6.44, -4.638, 13.359], [-6.402, -9.932, 13.372], [-1.265, -3.343, 13.429], [-1.256, -8.664, 13.218], [-8.885, -3.317, 13.419], [-8.852, -8.63, 13.492], [-3.712, -4.661, 13.558], [-3.696, -9.963, 13.408], [-0.606, -0.601, 13.854], [-0.637, -5.975, 13.811], [-5.781, -2.047, 13.831], [-5.738, -7.322, 13.898], [-3.062, -1.917, 14.134], [-3.022, -7.31, 14.026], [-8.171, -0.774, 14.192], [-8.228, -6.015, 14.24], [-10.31, -2.224, 16.073], [-4.246, -2.885, 16.194], [-1.824, -4.516, 16.107], [-8.001, -3.691, 16.15], [-5.705, -5.223, 15.991], [-3.502, -6.798, 16.323], [-1.004, -8.481, 15.801], [-9.792, -6.142, 16.346], [-7.45, -7.808, 16.158], [-4.99, -9.387, 16.036], [-2.601, -0.31, 16.105], [-9.091, -10.12, 16.172], [-6.594, -1.172, 16.36], [-0.663, 0.03, 18.075], [-4.533, -0.78, 18.146], [-2.185, -2.429, 18.033], [-8.584, -1.608, 18.146], [-6.165, -3.274, 18.149], [-3.834, -4.832, 18.137], [-1.474, -6.499, 18.167], [-10.129, -4.068, 18.145], [-7.742, -5.718, 18.091], [-5.444, -7.327, 18.094], [-3.003, -8.926, 18.072], [-9.427, -8.173, 18.124], [-6.972, -9.751, 18.118], [-10.549, -2.01, 20.076], [-4.207, -2.826, 20.076], [-1.828, -4.458, 20.076], [-8.171, -3.642, 20.076], [-5.792, -5.275, 20.076], [-3.414, -6.908, 20.076], [-1.035, -8.54, 20.076], [-9.756, -6.091, 20.076], [-7.378, -7.724, 20.076], [-4.999, -9.356, 20.076], [-2.621, -0.377, 20.076], [-8.963, -10.173, 20.076], [-6.585, -1.193, 20.076], [-0.639, 0.031, 22.071], [-4.603, -0.785, 22.071], [-2.225, -2.418, 22.071], [-8.567, -1.601, 22.071], [-6.188, -3.234, 22.071], [-3.81, -4.867, 22.071], [-1.432, -6.499, 22.071], [-10.152, -4.05, 22.071], [-7.774, -5.683, 22.071], [-5.396, -7.316, 22.071], [-3.017, -8.948, 22.071], [-9.36, -8.132, 22.071], [-6.981, -9.765, 22.071]]}, "run_times": ["search of a film's placings with PET-MAD (116 atoms): 77 s on 16 vCPUs (AMD EPYC).", "r²SCAN+rVV10 relaxation of a slab, 5 runs (52 to 116 atoms): 26 to 144 s each on 16 vCPUs (AMD EPYC)."]}